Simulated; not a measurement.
{"formula": "SrV4O10", "space_group": "P-1", "property": "phonon spectrum", "method": {"name": "harmonic phonons by finite displacements in r²SCAN+U", "program": "The DFT code for the forces and phonopy 4.13 for the interpolation, with our own scripts for the force constants and sums", "known_error": "In our tests of r²SCAN on magnetic insulators, mostly with a U, the highest optical frequency at Γ, without any longitudinal shift, was typically 1% from the measured one and at worst 35% (17 crystals), and the entropy, which lacks the spins' part, up to 22% too low (4)."}, "notes": ["The force constants are from frozen waves at 8 distinct wavevectors, on a superlattice that is at least 12 Å across.", "The LO–TO splitting is from Born charges and ε∞ found by perturbation theory with PBEsol+U, on the crystal as relaxed in PBEsol+U, with a U of 2.4 eV on V, so the longitudinal modes and the highest frequency are less sure than the rest.", "The sums over the modes are given whether or not the crystal survives to each temperature, and leave out anharmonicity, thermal expansion and the spins' part.", "An instability between the calculated wavevectors could be missed, as could a weak one to a uniform strain.", "The Debye temperature is that of a Debye spectrum with the same mean frequency, and can lie far from the usual one, which rests on the sound waves.", "The dispersion's lines are in the reciprocal axes of the conventional cell, and run from Γ up to the wave that doubles the primitive cell. A point with * is interpolated, which is least sure for the lowest branches, and can make a real mode imaginary. At ζ = 0 the longitudinal modes have their shift for that direction.", "Wavevectors q are in the reciprocal axes of the conventional cell.", "The remaining notes are on the crystal's structure and ground state.", "r²SCAN+U can choose the wrong magnetic order, or give one to a crystal that really has none.", "A U can give moments to a compound with one d electron that really has none, as it does the metal SrVO₃, and VO₂, whose ions really pair."], "caution": "The crystal's structure or ground state is in some doubt; see the notes after the results.", "structure": {"cell": {"a": 6.155, "b": 7.34, "c": 8.951, "alpha": 89.88, "beta": 87.73, "gamma": 72.61}, "sites": [["Sr", "2i", 0.1812, 0.2065, 0.0158], ["V", "2i", 0.1188, 0.9655, 0.6609], ["V", "2i", 0.1335, 0.4709, 0.6604], ["V", "2i", 0.4578, 0.3808, 0.3394], ["V", "2i", 0.4736, 0.8872, 0.3359], ["O", "2i", 0.075, 0.4938, 0.8424], ["O", "2i", 0.0836, 0.9644, 0.8447], ["O", "2i", 0.1564, 0.9655, 0.397], ["O", "2i", 0.1743, 0.4532, 0.4095], ["O", "2i", 0.198, 0.1934, 0.6458], ["O", "2i", 0.2044, 0.7052, 0.6292], ["O", "2i", 0.4344, 0.3631, 0.1625], ["O", "2i", 0.4506, 0.9186, 0.1544], ["O", "2i", 0.4698, 0.8777, 0.6019], ["O", "2i", 0.4704, 0.3874, 0.6327]], "relaxed_in": "r²SCAN+U (U = 1 eV on V)", "starting_structure": "a calculated one from the Materials Project"}, "values": {"has_imaginary_modes": false, "highest_frequency_cm-1": 1031, "optical_frequencies_at_gamma_cm-1": [76, 95, 105, 109, 117, 118, 123, 135, 138, 147, 149, 156, 167, 167, 173, 181, 182, 184, 190, 197, 204, 212, 214, 220, 226, 228, 246, 248, 248, 250, 269, 278, 279, 288, 291, 301, 306, 316, 324, 334, 335, 345, 351, 358, 364, 366, 384, 385, 388, 400, 402, 404, 408, 420, 428, 440, 461, 461, 464, 475, 482, 496, 496, 500, 500, 514, 530, 542, 544, 644, 654, 655, 702, 714, 736, 738, 752, 760, 760, 864, 866, 887, 887, 904, 945, 984, 1029], "frequencies_at_zone_boundary_cm-1": {"q = (0, 0, 1/2)": [38, 51, 74, 77, 78, 90, 104, 107, 124, 125, 135, 141, 148, 148, 165, 168, 173, 174, 180, 184, 192, 196, 200, 202, 204, 213, 223, 224, 236, 236, 246, 252, 256, 267, 279, 280, 288, 291, 300, 307, 315, 324, 334, 335, 350, 351, 358, 365, 366, 385, 385, 390, 400, 402, 406, 409, 416, 428, 440, 462, 463, 464, 480, 484, 495, 496, 501, 505, 517, 529, 542, 544, 648, 655, 656, 702, 713, 732, 742, 745, 760, 770, 870, 880, 888, 896, 939, 945, 1030, 1031], "q = (0, 1/2, 1/2)": [68, 68, 85, 88, 88, 101, 103, 106, 130, 131, 138, 140, 148, 155, 168, 168, 180, 182, 184, 186, 188, 191, 201, 204, 219, 220, 224, 228, 232, 244, 250, 252, 256, 266, 273, 280, 294, 297, 314, 317, 319, 333, 334, 340, 341, 345, 357, 360, 365, 370, 375, 384, 390, 394, 402, 410, 419, 433, 433, 449, 449, 452, 465, 474, 479, 488, 494, 500, 527, 528, 633, 658, 659, 661, 689, 696, 723, 731, 744, 746, 761, 773, 870, 879, 892, 907, 923, 946, 1001, 1006], "q = (0, 1/2, 0)": [70, 76, 81, 89, 93, 95, 104, 106, 122, 125, 139, 140, 149, 155, 166, 167, 176, 179, 186, 191, 191, 196, 197, 204, 219, 224, 225, 231, 234, 242, 249, 252, 257, 263, 272, 282, 295, 296, 313, 313, 319, 332, 340, 340, 348, 348, 355, 360, 366, 366, 377, 389, 391, 395, 400, 408, 415, 433, 434, 449, 449, 453, 465, 473, 480, 488, 494, 501, 527, 529, 632, 653, 660, 665, 696, 708, 735, 736, 751, 761, 762, 770, 865, 866, 885, 889, 911, 945, 995, 1011], "q = (1/2, 0, 1/2)": [72, 76, 79, 84, 93, 109, 111, 118, 123, 127, 129, 147, 149, 153, 157, 163, 169, 176, 183, 187, 191, 200, 202, 203, 210, 215, 220, 224, 230, 232, 255, 257, 259, 268, 281, 285, 300, 300, 306, 315, 317, 323, 330, 330, 336, 341, 348, 357, 358, 368, 377, 377, 385, 397, 401, 409, 411, 425, 441, 441, 458, 465, 470, 484, 489, 496, 506, 507, 526, 540, 586, 592, 641, 656, 675, 686, 694, 738, 745, 752, 766, 770, 877, 884, 891, 895, 917, 934, 992, 998], "q = (1/2, 1/2, 0)": [73, 84, 85, 93, 96, 102, 106, 118, 126, 132, 140, 145, 149, 155, 157, 171, 174, 175, 177, 184, 192, 199, 200, 208, 213, 218, 232, 234, 242, 251, 255, 262, 265, 268, 279, 280, 294, 304, 317, 319, 324, 328, 329, 338, 343, 344, 358, 360, 360, 368, 376, 376, 379, 381, 402, 404, 409, 412, 429, 448, 453, 458, 462, 471, 484, 497, 505, 515, 538, 548, 605, 608, 624, 636, 663, 713, 725, 738, 757, 766, 767, 771, 864, 866, 881, 905, 922, 926, 994, 998], "q = (1/2, 1/2, 1/2)": [78, 80, 83, 85, 99, 107, 117, 120, 122, 136, 144, 145, 147, 155, 156, 165, 165, 178, 178, 185, 195, 195, 197, 207, 216, 220, 229, 234, 245, 249, 255, 256, 267, 268, 279, 279, 294, 305, 318, 319, 323, 327, 329, 337, 344, 344, 359, 359, 364, 366, 376, 377, 380, 380, 403, 403, 404, 412, 429, 448, 453, 458, 462, 471, 484, 496, 505, 514, 539, 544, 604, 606, 625, 633, 660, 713, 721, 737, 751, 759, 767, 771, 880, 882, 897, 898, 911, 932, 993, 996], "q = (1/2, 0, 0)": [79, 81, 86, 87, 91, 94, 116, 117, 120, 127, 133, 140, 147, 147, 157, 166, 166, 174, 181, 187, 196, 200, 205, 206, 216, 217, 220, 220, 233, 235, 254, 257, 257, 267, 278, 287, 296, 306, 307, 315, 316, 324, 329, 330, 335, 342, 348, 354, 354, 371, 375, 377, 386, 394, 405, 411, 412, 425, 441, 441, 458, 466, 471, 480, 490, 497, 506, 509, 526, 541, 584, 602, 642, 656, 674, 690, 694, 742, 750, 755, 765, 765, 864, 866, 879, 904, 917, 935, 987, 1004]}, "dispersion_cm-1": {"(ζ, 0, 0)": {"ζ = 0": [0, 0, 0, 76, 97, 105, 110, 117, 118, 123, 135, 138, 147, 149, 156, 167, 167, 173, 181, 182, 185, 190, 197, 204, 212, 214, 222, 226, 228, 246, 248, 248, 250, 270, 279, 281, 290, 291, 304, 306, 316, 324, 334, 335, 345, 353, 359, 366, 371, 384, 387, 388, 399, 402, 404, 408, 420, 432, 440, 461, 462, 464, 476, 482, 496, 500, 500, 513, 530, 537, 544, 588, 647, 655, 666, 702, 714, 736, 739, 752, 760, 767, 864, 868, 887, 887, 904, 945, 984, 1029], "ζ = 1/4*": [42, 52, 77, 86, 94, 100, 108, 116, 121, 125, 134, 143, 147, 153, 160, 167, 170, 174, 180, 181, 188, 192, 195, 202, 208, 215, 219, 223, 229, 246, 250, 255, 259, 268, 275, 280, 288, 297, 307, 307, 314, 324, 332, 335, 340, 350, 356, 357, 376, 379, 380, 387, 394, 403, 408, 410, 413, 427, 438, 443, 449, 462, 469, 480, 490, 502, 507, 514, 533, 543, 562, 597, 646, 657, 661, 698, 702, 741, 748, 755, 763, 766, 864, 866, 882, 899, 908, 941, 985, 1016], "ζ = 1/2": [79, 81, 86, 87, 91, 94, 116, 117, 120, 127, 133, 140, 147, 147, 157, 166, 166, 174, 181, 187, 196, 200, 205, 206, 216, 217, 220, 220, 233, 235, 254, 257, 257, 267, 278, 287, 296, 306, 307, 315, 316, 324, 329, 330, 335, 342, 348, 354, 354, 371, 375, 377, 386, 394, 405, 411, 412, 425, 441, 441, 458, 466, 471, 480, 490, 497, 506, 509, 526, 541, 584, 602, 642, 656, 674, 690, 694, 742, 750, 755, 765, 765, 864, 866, 879, 904, 917, 935, 987, 1004]}, "(0, ζ, 0)": {"ζ = 0": [0, 0, 0, 76, 96, 105, 109, 117, 118, 123, 135, 138, 147, 149, 156, 167, 167, 173, 181, 182, 184, 190, 197, 204, 212, 214, 220, 226, 228, 246, 248, 248, 250, 270, 279, 279, 290, 291, 301, 306, 318, 324, 334, 345, 350, 356, 362, 366, 366, 384, 386, 387, 399, 402, 406, 408, 421, 429, 440, 461, 463, 464, 476, 482, 496, 496, 500, 507, 530, 539, 544, 643, 654, 655, 693, 714, 723, 736, 752, 755, 760, 760, 865, 867, 887, 888, 904, 945, 985, 1029], "ζ = 1/4*": [39, 45, 79, 86, 93, 100, 108, 110, 121, 123, 133, 143, 145, 153, 160, 168, 169, 174, 181, 185, 188, 189, 207, 210, 210, 218, 222, 228, 231, 243, 249, 253, 254, 267, 275, 283, 293, 298, 301, 309, 315, 326, 333, 341, 347, 350, 354, 360, 373, 378, 384, 390, 396, 400, 404, 411, 419, 428, 438, 451, 457, 458, 465, 478, 490, 494, 494, 501, 528, 535, 597, 645, 658, 663, 689, 714, 729, 738, 751, 760, 761, 763, 865, 867, 885, 889, 908, 945, 988, 1021], "ζ = 1/2": [70, 76, 81, 89, 93, 95, 104, 106, 122, 125, 139, 140, 149, 155, 166, 167, 176, 179, 186, 191, 191, 196, 197, 204, 219, 224, 225, 231, 234, 242, 249, 252, 257, 263, 272, 282, 295, 296, 313, 313, 319, 332, 340, 340, 348, 348, 355, 360, 366, 366, 377, 389, 391, 395, 400, 408, 415, 433, 434, 449, 449, 453, 465, 473, 480, 488, 494, 501, 527, 529, 632, 653, 660, 665, 696, 708, 735, 736, 751, 761, 762, 770, 865, 866, 885, 889, 911, 945, 995, 1011]}, "(0, 0, ζ)": {"ζ = 0": [0, 0, 0, 76, 96, 105, 110, 117, 123, 132, 135, 139, 147, 156, 161, 167, 173, 174, 181, 182, 190, 197, 199, 204, 212, 214, 220, 226, 228, 246, 248, 250, 250, 270, 279, 279, 288, 291, 302, 306, 316, 324, 334, 335, 345, 351, 358, 364, 366, 384, 385, 387, 399, 402, 405, 408, 422, 429, 440, 461, 462, 464, 481, 482, 496, 497, 500, 505, 517, 530, 542, 544, 648, 655, 656, 702, 714, 736, 738, 752, 760, 764, 864, 871, 887, 904, 939, 945, 1027, 1029], "ζ = 1/4*": [25, 31, 48, 76, 88, 95, 107, 119, 125, 131, 132, 140, 148, 150, 163, 169, 171, 173, 180, 186, 189, 198, 198, 202, 209, 214, 222, 226, 229, 242, 247, 251, 254, 268, 279, 280, 288, 291, 301, 307, 316, 324, 334, 335, 347, 351, 358, 365, 366, 384, 385, 388, 400, 403, 405, 408, 419, 429, 440, 461, 463, 464, 480, 483, 495, 497, 501, 505, 517, 529, 542, 544, 648, 655, 656, 702, 714, 734, 740, 748, 760, 768, 869, 873, 888, 901, 939, 945, 1028, 1030], "ζ = 1/2": [38, 51, 74, 77, 78, 90, 104, 107, 124, 125, 135, 141, 148, 148, 165, 168, 173, 174, 180, 184, 192, 196, 200, 202, 204, 213, 223, 224, 236, 236, 246, 252, 256, 267, 279, 280, 288, 291, 300, 307, 315, 324, 334, 335, 350, 351, 358, 365, 366, 385, 385, 390, 400, 402, 406, 409, 416, 428, 440, 462, 463, 464, 480, 484, 495, 496, 501, 505, 517, 529, 542, 544, 648, 655, 656, 702, 713, 732, 742, 745, 760, 770, 870, 880, 888, 896, 939, 945, 1030, 1031]}}, "density_of_states": {"bin_width_cm-1": 100, "percent_of_modes": [6, 19, 17, 18, 13, 6, 5, 7, 4, 4, 1]}, "mean_frequency_cm-1": 397, "mean_frequency_by_element_cm-1": {"Sr": 117, "V": 355, "O": 442}, "debye_temperature_of_the_mean_frequency_K": 762, "widest_gap_cm-1": 90, "branch_groups": [{"branches": 82, "range_cm-1": [0, 774], "kinetic_energy_percent": {"O": 66, "V": 27}}, {"branches": 6, "range_cm-1": [864, 949], "kinetic_energy_percent": {"O": 78, "V": 22}}, {"branches": 2, "range_cm-1": [984, 1031], "kinetic_energy_percent": {"O": 75, "V": 25}}], "zero_point_energy_meV_per_atom": 73.9, "vibrational_free_energy_meV_per_atom": {"50 K": 74, "100 K": 72, "200 K": 64, "298 K": 49, "600 K": -32, "1000 K": -194}, "vibrational_entropy_J_per_K_mol_atoms": {"50 K": 1.0, "100 K": 4.2, "200 K": 11.6, "298 K": 18.1, "600 K": 32.6, "1000 K": 44.6}, "isochoric_heat_capacity_J_per_K_mol_atoms": {"50 K": 2.4, "100 K": 7.2, "200 K": 14.3, "298 K": 18.2, "600 K": 22.7, "1000 K": 24.1}, "isochoric_specific_heat_at_298_K_J_per_g_K": 0.605, "mean_on_site_force_constant_N_per_m": {"Sr": 87, "V": 535, "O": 239}, "rms_displacement_along_one_axis_at_298_K_Å": {"Sr": 0.096, "V": 0.069, "O": 0.092}, "rms_displacement_along_one_axis_at_0_K_Å": {"Sr": 0.043, "V": 0.038, "O": 0.059}, "rms_displacement_by_axis_at_298_K_Å": {"Sr": {"a": 0.098, "b": 0.089, "c": 0.1}, "V": {"a": 0.062, "b": 0.061, "c": 0.081}, "O": {"a": 0.089, "b": 0.091, "c": 0.097}}}, "ground_state": {"method": "r²SCAN+U", "program": "dft", "energy_above_hull_meV_per_atom": 0, "magnetic_order": "ferromagnetic", "kind_of_order_is_decided_in_this_method": false}, "notes_on_the_results": {"notes": ["The optical frequencies at Γ are without the shift of the longitudinal modes, which takes none above the highest.", "The zone's boundary is listed only where a wave doubles the cell. The softest mode there has 52% of its kinetic energy on V and 42% on O, and moves the atoms mostly along a.", "The forces are those of its calculated ferromagnetic order at 0 K.", "The remaining notes are on the crystal's structure and ground state.", "The magnetic order is undecided, since the lowest states are too close to rank with confidence."]}, "run_times": {"this_property": ["r²SCAN+U single point, 415 runs (spin-polarised): from 52 s (30 atoms, 96 k-points) to 5.0 min (60 atoms, 48 k-points) on 16 vCPUs (AMD EPYC), summing to 19 h.", "PBEsol+U single point, 2 runs (30 atoms, 24 k-points, spin-polarised): 20 to 24 s each on 4 vCPUs.", "PBEsol+U single point (30 atoms, 120 k-points, spin-polarised): 44 s on 16 vCPUs (AMD EPYC).", "PBEsol+U search for the lowest filling of the orbitals (30 atoms, 8 k-points, spin-polarised, light settings): 26 s on 4 vCPUs (Intel Xeon Platinum 8488C).", "PBEsol+U relaxation (30 atoms, 24 k-points, spin-polarised, 8 steps): 27 s on 16 vCPUs (AMD EPYC).", "PBEsol+U single point with band energies, 3 runs (30 atoms, 120 k-points, spin-polarised): from 40 s (bands at 46 k-points) to 88 s (bands at 117 k-points) on 16 vCPUs (AMD EPYC), summing to 2.8 min.", "PBEsol+U DFPT permittivity and Born charges with their ground state (30 atoms, 60 k-points, 96-point k-mesh for the field's response in a reduced basis, spin-polarised): 11 min on 16 vCPUs (AMD EPYC).", "phonopy, phonon spectrum and thermal properties from given force constants (30 atoms): 51 s on 4 vCPUs (Intel Xeon).", "phonopy, phonon density of states from given force constants (30 atoms): 16 s on 4 vCPUs (Intel Xeon).", "phonopy, phonon dispersion from given force constants (30 atoms): 2 s on 4 vCPUs (Intel Xeon).", "Together these used 309 vCPU-hours."]}}